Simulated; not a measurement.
{"formula": "LaCoZn2", "space_group": "R3m", "property": "magnetic ground state among collinear orders", "method": {"name": "r²SCAN", "program": "dft", "known_error": "On metals of V to Ni other than oxides and halides in our tests, it told rightly whether a magnet has a net moment or is an antiferromagnet in 82 of 96, made strong magnets' net moments 14% too large on average, and gave moments to 13 of 22 that have no magnetic order. Its competing phases and elements may have used any of our builds. Put on one zero, their energies agreed within 0.13 meV per atom in nine of ten, but about one magnetic run in fifty ended in another state."}, "notes": ["The moments are spins alone, and a site's is that within a sphere whose radius is about 0.4 of its atom's shortest bond.", "r²SCAN puts the magnetic metals Cr, Fe and Co too low in energy beside many of their compounds, so one that has been made can seem unstable, most of all where that element is among its competing phases.", "Plain r²SCAN's moments in the antiferromagnetic metals that we tested were about right where the measured ones are large, but 1 to 2 μB too high where those are about 2 μB or less. Plain r²SCAN also gives moments, small or large, to many metals that have no magnetic order."], "caution": "Some of these results are doubtful; see the notes after them.", "structure": {"cell": {"a": 4.287, "c": 14.966}, "sites": [["La", "3a", 0, 0, 0], ["Co", "3a", 0, 0, 0.1933], ["Zn", "3a", 0, 0, 0.5174], ["Zn", "3a", 0, 0, 0.8028]], "relaxed_in": "r²SCAN", "starting_structure": "a calculated one from the Alexandria database"}, "values": {"magnetic_order": "antiferromagnetic", "kind_of_order_is_decided_in_this_method": true, "net_moment_μB_per_formula_unit": 0.0, "site_moments_μB": {"Co": [1.47, -1.47]}, "list_of_orders": [{"order": "the ground state's order (spins opposed in 2/3 of the Co–Co pairs at 4.30 Å, 2/3 at 5.54 Å and 1/3 at 7.01 Å)", "energy_meV_per_magnetic_atom": -17.3}, {"order": "spins opposed in 2/3 of the Co–Co pairs at 4.30 Å, 1/3 at 5.54 Å and 2/3 at 7.01 Å", "energy_meV_per_magnetic_atom": -10.9}, {"order": "spins opposed in none of the Co–Co pairs at 4.30 Å, all at 5.54 Å and all at 7.01 Å", "energy_meV_per_magnetic_atom": -2.2}, {"order": "spins opposed in 2/3 of the Co–Co pairs at 4.30 Å, 2/3 at 5.54 Å and none at 7.01 Å", "energy_meV_per_magnetic_atom": -0.1}, {"order": "parallel spins", "energy_meV_per_magnetic_atom": 0}]}, "ground_state": {"method": "r²SCAN", "program": "dft", "energy_above_hull_meV_per_atom": 159}, "notes_on_the_results": {"notes": ["By their coarse meshes of k-points, the list's energies can be several meV off.", "Another structure of this formula, one from Alexandria in space group Cmcm, lies 62 meV per atom below the crystal.", "Spins are opposed in 2/3 of the Co–Co pairs at 4.29 Å and in 2/3 at 5.57 Å.", "This is the lowest state found from seven collinear starts. The list's distances and energies, per Co, are from rougher runs with fewer k-points, on the structure relaxed from parallel spins. With the two compared states relaxed and with the full k-points, this state lies 24 meV per Co below parallel spins. The list leaves out further states, from +8.0 up.", "By our own fit to the orders' energies, the couplings compete. So a non-collinear order, which this search leaves out, is likely to be lower.", "In its magnetic order, a distortion strains the crystal by up to 1.5% and shifts atoms by up to 0.03 Å, which is averaged out in the structure that is given."]}}